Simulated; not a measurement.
{"formula": "C23H14O3", "space_group": "P-1", "property": "effective masses", "method": {"name": "r²SCAN+rVV10 without spin–orbit coupling or phonons, as the bare bands' conductivity masses, averaged over each edge's carriers at 300 K", "program": "The DFT code and BoltzTraP2 26.3.1"}, "notes": ["A carrier's mass is the harmonic mean over directions.", "The distance to the next band is the least at one k-point, among the states within 0.1 eV of the edge.", "A density-of-states mass gives the effective density of states at 300 K, and can lie under the conductivity mass where a band isn't parabolic.", "Values are capped at 50 mₑ. A heavier mass is only rough, and the interpolation's noise can make it far too light.", "Coordinates of k are in the reciprocal axes of the conventional cell.", "The remaining notes are on the crystal's structure and ground state.", "In a crystal of molecules, the gap in r²SCAN+rVV10 was typically 35 to 45% narrower than by G₀W₀ in our tests."], "values": {"electron_mass_mₑ": 21, "electron_masses_by_direction_mₑ": {"at 18° from b": 13, "at 17° from [1−11]": 29, "at 24° from the normal to the bc plane": 30}, "electron_density_of_states_mass_mₑ": 9.6, "effective_density_of_conduction_states_at_300_K_per_cm3": 7.5e+20, "conduction_bottom_at": "zone-boundary point k = (0.5, 0, 0)", "distance_to_the_next_conduction_band_eV": 0.0, "hole_mass_mₑ": 13, "hole_masses_by_direction_mₑ": {"at 5° from c": 5.1, "at 5° from the normal to the ac plane": 27, "normal to the bc plane": "over 50"}, "hole_density_of_states_mass_mₑ": 9.9, "effective_density_of_valence_states_at_300_K_per_cm3": 7.8e+20, "valence_top_at": "zone-boundary point k = (0.5, 0.5, 0)", "distance_to_the_next_valence_band_eV": 0.02}, "structure": {"cell": {"a": 9.208, "b": 9.585, "c": 10.153, "alpha": 63.21, "beta": 81.57, "gamma": 84.43}, "sites": [["C", "2i", 0.0222, 0.1184, 0.1858], ["C", "2i", 0.0665, 0.1257, 0.6189], ["C", "2i", 0.0636, 0.847, 0.4453], ["C", "2i", 0.0876, 0.99, 0.7479], ["C", "2i", 0.0933, 0.6186, 0.2066], ["C", "2i", 0.1137, 0.4914, 0.1741], ["C", "2i", 0.1534, 0.0908, 0.2493], ["C", "2i", 0.1729, 0.955, 0.3804], ["C", "2i", 0.1891, 0.7419, 0.1366], ["C", "2i", 0.2271, 0.4898, 0.0663], ["C", "2i", 0.2568, 0.3512, 0.0399], ["C", "2i", 0.2757, 0.4801, 0.755], ["C", "2i", 0.2736, 0.2004, 0.1801], ["C", "2i", 0.2898, 0.3511, 0.9057], ["C", "2i", 0.3041, 0.7389, 0.032], ["C", "2i", 0.3207, 0.4105, 0.65], ["C", "2i", 0.3216, 0.6153, 0.9948], ["C", "2i", 0.3253, 0.481, 0.4965], ["C", "2i", 0.3407, 0.2079, 0.8889], ["C", "2i", 0.3694, 0.2549, 0.7275], ["C", "2i", 0.386, 0.3938, 0.422], ["C", "2i", 0.4329, 0.1686, 0.6537], ["C", "2i", 0.442, 0.2409, 0.4993], ["H", "2i", 0.0041, 0.6206, 0.2885], ["H", "2i", 0.0057, 0.2239, 0.0849], ["H", "2i", 0.0399, 0.3949, 0.2292], ["H", "2i", 0.0807, 0.7425, 0.5464], ["H", "2i", 0.1522, 0.2101, 0.5667], ["H", "2i", 0.1891, 0.9682, 0.797], ["H", "2i", 0.1752, 0.8404, 0.1631], ["H", "2i", 0.2739, 0.9357, 0.4299], ["H", "2i", 0.2866, 0.6012, 0.4367], ["H", "2i", 0.3791, 0.8344, 0.9792], ["H", "2i", 0.3923, 0.4453, 0.3019], ["H", "2i", 0.411, 0.6143, 0.9129], ["H", "2i", 0.4743, 0.0496, 0.7142], ["H", "2i", 0.4908, 0.1788, 0.4363], ["O", "2i", 0.2342, 0.6154, 0.7207], ["O", "2i", 0.3542, 0.077, 0.9894], ["O", "2i", 0.3887, 0.1829, 0.2334]], "relaxed_in": "r²SCAN+rVV10", "starting_structure": "a measured one from the Crystallography Open Database"}, "ground_state": {"method": "r²SCAN+rVV10", "program": "dft", "energy_above_hull_meV_per_atom": 235, "magnetic_order": "none"}, "notes_on_the_results": {"notes": ["Holes, whose edge lies at the zone-boundary point k = (0.5, 0.5, 0): 5.11 mₑ at 5° from c, 27.4 at 5° from the normal to the ac plane and 1300 normal to the bc plane, with a harmonic mean of 12.9. Their density-of-states mass, with all bands and valleys, is 9.87 mₑ. At the edge's own wavevector, the next band lies 0.07 eV lower. Among the states within 0.1 eV of the edge, that vertical distance falls to about 0.02 eV.", "The remaining notes are on the crystal's structure and ground state.", "Its volume ends 7% smaller than in the measured structure from which it began. The calculation leaves out thermal and zero-point expansion."], "on_the_method": {"known_error": "We have no test on crystals of molecules or on bands as narrow as its electrons' and holes', whose masses depend strongly on the functional, and whose real carriers often hop as small polarons."}}, "run_times": {"this_property": ["r²SCAN+rVV10 single point with band energies, 4 runs (80 atoms, 18 k-points): from 14 s (bands at 37 k-points) to 2.2 min (bands at 320 k-points) on 16 vCPUs, summing to 5.0 min.", "BoltzTraP2, band interpolation and Boltzmann transport (80 atoms, 7 bands, 206 irreducible k-points): 3 s on 4 vCPUs (Intel Xeon).", "Together these used 81 vCPU-minutes."]}}